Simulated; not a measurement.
{"formula": "Ba2ZnGa5", "space_group": "Cmcm", "property": "orbital make-up of the electronic states", "method": {"name": "r²SCAN, with Löwdin's projections of the states", "program": "our DFT code", "known_error": "In our tests on 61 crystals, our DFT code and VASP agreed within 0.05 eV on a centre and 1 point on a share nine times in ten, but another choice of orbitals often changes a share by 10 to 60% of itself, and typically moves a centre by 0.1 eV, or by 0.3 for an early metal's d and 0.7 for a metal's p."}, "notes": ["Our DFT code projects the states on free atoms' orbitals, made orthogonal by Löwdin's method, and our own script averages over energy, so counts and shares are approximate.", "A shell's centre is the mean energy of the middle 80% of its filled states, over all its element's atoms, and its marks are the means around their 10% and 90% points. Its count includes its share of the bonds, so a formally empty shell has one too.", "In our tests against measurement (in arXiv:1505.05245 and arXiv:2007.11150), r²SCAN put the d states of Zn and Cd 1.6 to 3.2 eV too high.", "Energies are from the Fermi level, and states are counted down to −17 eV. A shell may have gaps between its marks, so its centre is a mean and needn't be a level. Weight in a distant band can pull a mark far out, and the centre too.", "Densities of states are of both spins, and are converged to about 5%, except beside narrow peaks and in dips. Those at the Fermi level are averaged over about 0.1 eV, so beside a steep edge they take in its tail.", "The rest of the states lies in shells that aren't named, such as most elements' outer s, or in no orbital, as between the atoms. Most metals' empty p shells aren't projected on, so their neighbours' counts and shares take in part of that weight.", "The empty d shell of Ba is projected on for the shares, and not for the counts.", "The d shell of Ba is wide enough to take in part of the neighbours' states, so its weight at the Fermi level can be too high.", "These states are calculated without spin–orbit coupling, which would split Ba 5p."], "structure": {"cell": {"a": 4.389, "b": 20.213, "c": 9.163}, "sites": [["Ba", "4a", 0, 0, 0], ["Ba", "4c", 0, 0.2177, 0.25], ["Zn", "4c", 0, 0.5714, 0.25], ["Ga", "4c", 0, 0.4248, 0.25], ["Ga", "8f", 0, 0.1637, 0.6142], ["Ga", "8f", 0, 0.3667, 0.5091]], "relaxed_in": "r²SCAN", "starting_structure": "a calculated one from the Alexandria database"}, "values": {"filled_shells": {"Ba 5p": {"electrons_per_atom": 5.9, "centre_eV": -13.68, "lower_mark_eV": -13.8, "upper_mark_eV": -12.9}, "Zn 3d": {"electrons_per_atom": 10.0, "centre_eV": -7.39, "lower_mark_eV": -7.5, "upper_mark_eV": -7.2}, "Ga 4s": {"electrons_per_atom": 1.2, "centre_eV": -6.1, "lower_mark_eV": -9.1, "upper_mark_eV": -2.3}, "Ga 4p": {"electrons_per_atom": 2.4, "centre_eV": -2.64, "lower_mark_eV": -8.1, "upper_mark_eV": -0.6}}, "states_at_the_fermi_level_per_eV_per_atom": 0.27, "mean_states_per_eV_per_atom_in_ranges_from_the_fermi_level": {"−1.5 to 0 eV": 0.54, "−0.3 to 0 eV": 0.31, "0 to 0.3 eV": 0.28, "0 to 1.5 eV": 0.4}, "shares_at_the_fermi_level_percent": {"Ga 4p": 48, "Ba 5d": 35, "Ga 4s": 4, "the rest": 12}, "states_at_the_fermi_level_per_eV_per_atom_of_its_element": {"Ba 5d": 0.38, "Zn 3d": 0.005, "Ga 4s": 0.018, "Ga 4p": 0.2}}, "ground_state": {"method": "r²SCAN", "program": "our DFT code", "energy_above_hull_meV_per_atom": 59, "magnetic_order": "none"}, "notes_on_the_results": {"notes": ["Within 1.5 eV of the Fermi level the density of states, per eV and atom and averaged over about 0.1 eV, is highest (0.72) at −1.30 eV. It stays above half of that from −1.73 to −0.23 eV, which reaches beyond those 1.5 eV. Within 1.5 eV of the Fermi level it is lowest (0.25) at +0.05 eV."]}, "run_times": {"this_property": ["Our DFT code, r²SCAN single point with density of states, 2 runs (16 atoms, 256 k-points, 1,575-point k-mesh for the density of states): 89 to 97 s each on 16 vCPUs (AMD EPYC).", "Of these, the runs added for the analysis of the shells (methods run: r²SCAN) used 24 vCPU-minutes.", "Of these, the runs added for the analysis of the Fermi level (methods run: r²SCAN) used 26 vCPU-minutes.", "A calculation may also rest on runs that weren't added for it."]}}